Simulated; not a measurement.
{"formula": "LiPrO2", "space_group": "P2_1/c", "property": "point defect", "of": {"defect": "Fe on Li's site"}, "method": {"name": "r²SCAN supercell at one k-point, searched from several starting structures in PBEsol, relaxed in VASP, given its energies by single points in our DFT code, corrected for its size, and set against HSE06's band edges", "program": "VASP 6.6.1 for the supercells' structures, with our DFT code for their energies, our DFT code for the band edges and the permittivity, and pydefect 0.10.1 for the correction", "known_error": "Twenty-nine levels of Ti to Cu, nearly all in tetrahedral semiconductors, were 0.2 eV from measured ones on average, but both in gaps of over 3.5 eV were 0.8 too high; formation energies were 0.5 eV off for Schottky and Frenkel pairs, nearly all in halides, and a like calculation of neutral oxygen vacancies was 0.8 eV off. All those tests but the oxygen vacancies' had VASP's energies for the supercells, and not our DFT code's. The cells weren't relaxed again in our DFT code, which would usually change the energies only slightly. A capture's relaxation and emission peak are more sensitive to that."}, "notes": ["Charges from +3 to −3 were calculated, in a supercell of 64 atoms whose images lie 9.5 Å apart. There, at one mean-value k-point, away from Γ, VASP relaxed 40 defect structures with PBEsol, and then, with r²SCAN, the best at each charge that the defect held. A relaxation stops, often at its first step in the second functional, once it is predicted to gain under 4 meV more in the first or 8 meV in the second, and that gain is counted. One that runs out of steps may have up to 50 meV left. The size correction (after Kumagai and Oba) uses a static permittivity of 15.1 to 19.5 by axis.", "Aligned by the mean electrostatic potential, HSE06's valence-band top lies 0.74 eV below r²SCAN's, and its conduction-band bottom 0.22 eV above r²SCAN's, whose gap is 3.99 eV with the supercell's settings. The 4f electrons of Pr are held in the core, so any band edge, level or trapping that they would bring is left out. Unless it is said below, a deep level stays put while those edges move, so its depth changes by that edge's shift.", "The competing phases have Pr only as trivalent, so a real phase with another valence could raise the defect's least cost.", "The remaining notes are on the crystal's structure and ground state.", "Pr is calculated as trivalent, with its 4f electrons held in the core, so their moment and levels are left out. Its PAW file is pslibrary's, regenerated with an added f projector that was set by agreement with VASP.", "Pr's filled 4f level can really lie above the anions' bands, and narrow the gap greatly.", "The gap in r²SCAN is usually too narrow, unless a real 4f level lies inside it."], "caution": "The crystal's structure or ground state is in some doubt; see the notes after the results.", "structure": {"cell": {"a": 5.813, "b": 6.146, "c": 5.827, "beta": 102.26}, "sites": [["Li", "4e", 0.1638, 0.1418, 0.1888], ["Pr", "4e", 0.2989, 0.57, 0.1984], ["O", "4e", 0.0733, 0.6305, 0.7961], ["O", "4e", 0.4084, 0.2386, 0.9838]], "relaxed_in": "r²SCAN", "starting_structure": "a calculated one from the Materials Project"}, "values": {"host_band_gap_eV": 4.96, "stable_charges": [3, 2, 1, 0, -1], "further_charges_may_be_stable": true, "transition_levels": [{"charges": "+3/+2", "above_valence_band_eV": 0.64, "below_conduction_band_eV": 4.32}, {"charges": "+2/+1", "above_valence_band_eV": 2.25, "below_conduction_band_eV": 2.71}, {"charges": "+1/0", "above_valence_band_eV": 3.32, "below_conduction_band_eV": 1.64}, {"charges": "0/-1", "above_valence_band_eV": 4.27, "below_conduction_band_eV": 0.69}], "formation_energy_with_fermi_level_at_valence_band_top_eV": {"+3": -4.65, "+2": -4.0, "+1": -1.76, "0": 1.57, "-1": 5.83, "-2": 10.89, "-3": 16.35}, "formation_energy_with_fermi_level_in_mid_gap_eV": 0.72, "growth_for_these_energies": {"favours_the_defect": "most", "chemical_potentials_from_elements_at_0_K_eV": {"Fe": 0.0, "Li": -1.4}, "in_equilibrium_with": ["elemental Fe", "solid Pr₂O₃ from the Materials Project", "solid Li₅FeO₄ from the Materials Project"]}, "unpaired_electrons": {"+3": 4, "+2": 5, "+1": 4, "0": 3, "-1": 2}, "capture_of_a_carrier": {"charge_before": 2, "captures": "electron", "zero_phonon_line_eV": 2.71, "relaxation_energy_eV": 1.04, "mean_phonon_energy_meV": 59, "huang_rhys_factor": 17.5, "classical_barrier_to_nonradiative_capture_eV": 0.67, "emission_peak_if_radiative_eV": 1.67, "emission_width_at_300_K_eV": 0.65}}, "ground_state": {"method": "r²SCAN", "program": "our DFT code", "energy_above_hull_meV_per_atom": 0, "magnetic_order_without_4f_moments": "none"}, "notes_on_the_results": {"notes": ["The formation energies and levels are from single points in our DFT code with r²SCAN, at the same k-point, on the structures that VASP relaxed: the perfect cell's and the defect's at charges of +3, +2, +1, 0, −1, −2 and −3. The elements' energies are our DFT code's too, as the chemical potentials are. The structures, the spins, the orbitals that decide which states count and the relaxation that follows a capture are VASP's. So are r²SCAN's own gap and band edges above, and the energy by which the perfect crystal traps a carrier, which therefore compares only roughly with the energies here. Our DFT code holds the 4f electrons of Pr in the core too, with an f projector that was set by agreement with VASP.", "At a charge of +1, with four unpaired electrons and 90% of the atoms' spin on one Fe, it has 3 O at 1.89 to 2.06 Å, where Li had 4 O at 1.90 to 2.13 Å (of which 1 O is now 2.37 Å away), and lies 0.3 Å off the site. At a charge of 0, with three unpaired electrons and 90% of the atoms' spin on one Fe, it has 3 O at 1.86 to 2.25 Å, where Li had 4 O at 1.90 to 2.13 Å (of which 1 O is now 2.36 Å away), and lies 0.4 Å off the site. At a charge of +2, with five unpaired electrons and 82% of the atoms' spin on one Fe, it has 4 O at 1.87 to 2.01 Å, where Li had 4 O at 1.90 to 2.13 Å (of which 1 O is now 2.57 Å away), and lies 0.5 Å off the site. At a charge of +3, with four unpaired electrons and 84% of the atoms' spin on one Fe, it has 5 O at 1.86 to 1.91 Å, where Li had 4 O at 1.90 to 2.13 Å, and lies 0.3 Å off the site, and one O atom has moved 0.8 Å towards the defect's site. At a charge of −1, with two unpaired electrons and 85% of the atoms' spin on one Fe, it has 2 O at 1.92 to 2.03 Å, where Li had 4 O at 1.90 to 2.13 Å (of which 2 O are now 2.36 to 2.41 Å away), and lies 0.4 Å off the site.", "At a charge of +2 the defect can capture an electron from the conduction-band bottom, which frees 2.71 eV. The atoms then move, by 3.0 amu^½ Å in mass-weighted distance, and give 1.04 eV to phonons, so the emission peaks at 1.67 eV. Of that relaxation, 0.39 eV is the correction for the cell's size, mostly for the ions' polarisation beyond it. The motion and its forces are only those within the cell. By the forces that set off that motion, the phonons' mean energy is 59 meV, and so the Huang–Rhys factor is 18. That makes the band 0.58 eV wide at half its height in the cold, and 0.65 eV at 300 K. The two states' parabolas cross 0.67 eV up, which is the classical barrier to capture without light. Any error in HSE06's gap passes into these energies. Stiff modes rule the phonons' mean energy, so the Huang–Rhys factor is a lower bound. This isn't the light of a transition within Fe's own d or f shells, which wasn't calculated. The electron is taken from its band's edge, though by this method it first traps itself in this crystal, by perhaps 0.24 eV, which would lower the zero-phonon line by as much. In our tests in GaN, this method's emission peaks were 0.15 to 0.9 eV too low.", "Where Fe has a partly filled d or f shell, its levels are less sure, since r²SCAN misplaces such a shell. A real Pr ion may take a hole itself, and turn tetravalent, so a state or level that has holes on other atoms may not be real.", "O₂ is taken as no richer than at 1000 K and 1 bar, and all else is at 0 K. With the Fermi level less than 2.00 eV above the valence-band top its energy is below zero, so it would form until it had pushed the Fermi level back.", "At a charge of −3, where it isn't stable, the last carriers may be the band's own, which only so small a cell holds near the defect. The level (+3/+2) lies inside r²SCAN's own valence band, and would leave the gap if it moved with that edge to HSE06's. No charge more positive than +3 was calculated, though it may reach one, so a level may be missing, and the formation energy too high. Only the nearest neighbours are listed, so longer bonds may be left out. HSE06 often makes so wide a gap too narrow, by a few tenths of an eV or, in the widest, by over 2 eV, so levels may lie further from one edge or both than is given, and one just inside the true gap may be missed. The edges' error also passes into the formation energies of charged states, and of those with a shallow or localised carrier.", "The remaining notes are on the crystal's structure and ground state.", "Learned potentials relaxed some other structures of this formula and put them higher, and DFT didn't calculate them, so one may still be lower."]}, "run_times": {"this_property": ["Our DFT code, r²SCAN single point (16 atoms, 48 k-points): 10 s on 4 vCPUs (AMD EPYC).", "Our DFT code, HSE06 single point with band energies (16 atoms, 30 k-points, bands at 3 k-points): 73 s on 16 vCPUs (AMD EPYC).", "Our DFT code, r²SCAN single point with band energies (16 atoms, 90 k-points, bands at 4 k-points): 12 s on 4 vCPUs (AMD EPYC).", "Our DFT code, r²SCAN DFPT Γ-point phonons, permittivity and Born charges with their ground state (16 atoms, 48 k-points, 4×4×4 k-mesh for the field's response in a reduced basis, 128-point k-mesh for the sum of the electric susceptibility): 4.5 min on 16 vCPUs (AMD EPYC).", "pydefect, finite-size charge corrections, 44 runs: 1 to 4 s each on 4 vCPUs, summing to 94 s.", "Our DFT code, r²SCAN single point, 8 runs (64 atoms, 1 k-point): from 20 s to 49 s (spin-polarised, charged cell) on 16 vCPUs (Intel Xeon), summing to 4.7 min.", "Its runs, timed or not, include those on the perfect crystal, and any on an element, but not those behind its hull of competing phases."]}}